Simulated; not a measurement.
{"formula": "SrPt5Al2", "space_group": "Immm", "property": "plasma frequency and Fermi velocity", "method": {"name": "r²SCAN", "program": "The DFT code and BoltzTraP2 26.3.1", "known_error": "In our tests on 28 metals, its plasma frequencies missed the measured ones by 13% in the median and were mostly too high, most of all in the magnets Fe and FeSn, at 1.7 and 2.6 times the measured."}, "notes": ["BoltzTraP2 interpolated the bands from 250 irreducible k-points. The sums over the Fermi surface are at 300 K, without spin–orbit coupling. The plasma frequency is Drude's, unscreened. All electrons are taken to have one mean free path λ, which isn't calculated. Correlations that make electrons heavier are left out."], "values": {"plasma_frequency_eV": 4.69, "rms_fermi_velocity_1e5_m_per_s": 7.14, "resistivity_times_mean_free_path_1e-16_ohm_m2": 17.2, "lowest_plasma_frequency_eV": 3.66, "highest_plasma_frequency_eV": 5.34, "resistivity_times_mean_free_path_along_best_axis_1e-16_ohm_m2": 13.5, "resistivity_times_mean_free_path_along_worst_axis_1e-16_ohm_m2": 25.8}, "structure": {"cell": {"a": 3.928, "b": 7.084, "c": 10.143}, "sites": [["Sr", "2a", 0, 0, 0], ["Pt", "2d", 0.5, 0, 0.5], ["Pt", "8l", 0, 0.1968, 0.3516], ["Al", "4j", 0.5, 0, 0.262]], "relaxed_in": "r²SCAN", "starting_structure": "a calculated one from the Alexandria database"}, "ground_state": {"method": "r²SCAN", "program": "dft", "energy_above_hull_meV_per_atom": 59, "magnetic_order": "none"}, "notes_on_the_results": {"notes": ["The plasma frequency is 5.34 eV along b, 4.89 along a and 3.66 along c, with a root mean square of 4.69. On their own k-mesh, these sums have 0.29 states per eV and atom at the Fermi level.", "The resistivity times λ is 13.5 × 10⁻¹⁶ Ω m² along b, 16.2 along a and 25.8 along c, with a harmonic mean of 17.2."]}, "run_times": {"this_property": ["r²SCAN single point with band energies (8 atoms, 320 k-points, bands at 98 k-points): 17 s on 4 vCPUs (AMD EPYC).", "r²SCAN single point with band energies, 2 runs (8 atoms, 320 k-points): 6 s (bands at 250 k-points) and 13 s (bands at 320 k-points) on 16 vCPUs (AMD EPYC).", "BoltzTraP2, band interpolation and Boltzmann transport, 2 runs (8 atoms): 9 s (5 bands, 250 irreducible k-points) and 12 s (4 bands, 98 irreducible k-points) on 4 vCPUs (AMD EPYC).", "Together these used 7.6 vCPU-minutes."]}}